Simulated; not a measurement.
{"formula": "SrMoO3", "space_group": "Pm-3m", "property": "surface energy and work function", "of": {"face": "(3 1 0)", "terminations": ["2 O, with SrMoO at 0.63 Å beneath it as cut", "SrMoO, with 2 O at 0.63 Å beneath it as cut"]}, "method": {"name": "r²SCAN on a slab", "program": "dft", "known_error": "In our r²SCAN tests on four faces of Fe and Ni, work functions were 0.25 to 1.0 eV too low, and Fe's mean surface energy matched measurement; other magnets' are untested."}, "notes": ["The slab was started in the crystal's magnetic order, and no other was tried at the face.", "The surface stress is rough: in our test on one face of a metal, it went from 0.8 to 1.9 N/m with the mesh and the thickness.", "The moments are sizes, for each element's outermost atoms, however deep those lie. Each is within a sphere whose radius is about 0.4 of its atom's shortest bond, so a change in that bond at the face changes the value by that alone.", "The cut breaks 28.0 Sr–O (2.81 to 2.83 Å) and 8.0 Mo–O (2.00 Å) bonds per nm², for the two new faces together.", "The slab's two sides differ, so its energy and stress are their means, and any pair of numbers is in the order of the terminations.", "In r²SCAN+U (U = 2.7 eV on Mo) the crystal is a metal. Here it's relaxed and cut without the U, since our slabs can't be started from the orbitals that it fills with one. The slab's d or f electrons may still have settled in other orbitals than the crystal's, which isn't checked directly.", "The slab's atoms weren't shaken in DFT, so any distortion that orders the orbitals at the face may have been missed. In our tests with a U on six faces whose ions have a choice of orbitals, shaking lowered two surface energies, by 12 and 23%.", "The slab is bare and stoichiometric. A learned potential (PET-OMat) chose its cut and starting positions, from which r²SCAN relaxed it, with its middle held. A reconstruction may have been missed, and no other thickness was tried.", "The remaining notes are on the crystal's structure and ground state.", "Without a U, r²SCAN can turn an insulating oxide or halide with moments into a metal.", "r²SCAN can give a metal moments that are too large, or that the real one lacks, and can choose the wrong order."], "caution": "Some of these results are doubtful; see the notes after them.", "values": {"mean_surface_energy_J_per_m2": 1.49, "work_function_eV": [3.22, 2.6], "mean_tensile_surface_stress_averaged_over_directions_N_per_m": 0.8, "outer_atoms_move_out_from_slab_middle_A": [{"O": {"least": -0.3, "greatest": -0.19}}, {"Mo": -0.19, "O": -0.08, "Sr": -0.26}], "moment_within_spheres_of_topmost_atoms_μB": [{"Mo": 0.43}, {"Mo": 0.82}], "their_moment_within_spheres_in_the_crystal_μB": [{"Mo": 0.78}, {"Mo": 0.78}]}, "structure": {"cell": {"a": 3.986}, "sites": [["Sr", "1a", 0, 0, 0], ["Mo", "1b", 0.5, 0.5, 0.5], ["O", "3c", 0, 0.5, 0.5]], "relaxed_in": "r²SCAN", "starting_structure": "a calculated one from the Materials Project", "slab": {"atoms": 50, "thickness_A": 12.7, "surface_cell": {"a": 3.94, "b": 12.67, "gamma": 90.0}}}, "ground_state": {"method": "r²SCAN", "program": "dft", "energy_above_hull_meV_per_atom": 0, "magnetic_order": "antiferromagnetic"}, "notes_on_the_results": {"notes": ["Relaxed in the learned potential, the crystal itself gains a little by distorting, which may have lowered this surface energy by up to 0.10 J/m².", "Another cut of this face gives 1.5 J/m², as the mean of its two sides.", "The remaining notes are on the crystal's structure and ground state.", "In its magnetic order, a distortion strains the crystal by up to 1.0%, which is averaged out in the structure that is given."]}, "run_times": {"this_property": ["The learned potential PET-OMat, first guess at the structure, which DFT may not use (10 atoms): 7 s on 4 vCPUs (Intel Xeon).", "The learned potential PET-OMat, screening and relaxations of candidate slabs, 4 runs (at most 96 atoms): from 41 s (1 face) to 4.5 min (7 faces) on 16 vCPUs, summing to 8.1 min.", "r²SCAN relaxation in a fixed cell, 6 runs (spin-polarised, cell with vacuum): from 20 min (50 atoms, 30 k-points, 11 steps) to 71 min (50 atoms, 28 k-points, 28 steps) on 16 vCPUs (AMD EPYC), summing to 4.2 h.", "r²SCAN relaxation in a fixed cell (50 atoms, 30 k-points, spin-polarised, cell with vacuum, 13 steps): 50 min on 32 vCPUs (AMD EPYC).", "r²SCAN single point, 9 runs (spin-polarised): from 71 s (10 atoms, 1,820 k-points) to 14 min (60 atoms, 49 k-points, cell with vacuum) on 16 vCPUs, summing to 70 min.", "r²SCAN single point (50 atoms, 60 k-points, spin-polarised, cell with vacuum): 23 min on 32 vCPUs (AMD EPYC).", "r²SCAN relaxation in a fixed cell, with its SCF unconverged (50 atoms, 30 k-points, spin-polarised, cell with vacuum, 4 steps): 19 min on 16 vCPUs (AMD EPYC).", "Together these used 132 vCPU-hours.", "These runs were for 7 cuts of its faces together."]}}